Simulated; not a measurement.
{"formula": "BaAg4Sn", "space_group": "F-43m", "property": "Bader charges", "method": {"name": "r²SCAN, with Bader's analysis of the density", "program": "our DFT code", "known_error": "In our tests on over 100 crystals, our DFT code's and VASP's mean charges of an element differed by 0.01 e in the median, and by about 0.3 e at most, in perchlorates, where our DFT code's match a calculation with all the electrons."}, "notes": ["A Bader charge is not an oxidation state: in a salt it's usually smaller, and in an alloy it also counts how the atoms share the space.", "Our own script averages the atoms' charges, and gives any maximum of the density on a bond between two like atoms of a non-metal or metalloid to those atoms.", "Electrons between the atoms, as in an electride, count as an atom's unless the density has a maximum there.", "The values leave out spin–orbit coupling."], "caution": "The crystal's structure or ground state is in some doubt; see the notes after the results.", "structure": {"cell": {"a": 8.166}, "sites": [["Ba", "4a", 0, 0, 0], ["Ag", "16e", 0.6246, 0.6246, 0.6246], ["Sn", "4c", 0.25, 0.25, 0.25]], "relaxed_in": "r²SCAN", "starting_structure": "a calculated one from the Alexandria database"}, "values": {"mean_charges_e": {"Ba": 1.21, "Ag": -0.21, "Sn": -0.37}, "mean_basin_volumes_Å3": {"Ba": 24.1, "Ag": 20.6, "Sn": 29.8}}, "ground_state": {"method": "r²SCAN", "program": "our DFT code", "energy_above_hull_meV_per_atom": 91, "magnetic_order": "none"}, "notes_on_the_results": {"notes": ["The remaining notes are on the crystal's structure and ground state.", "The ground state's bands, in r²SCAN, touch or overlap only slightly, and that functional can close a real gap."]}, "run_times": {"this_property": ["Our DFT code, r²SCAN single point with Bader charges (6 atoms, 9×9×9 k-mesh): 11 s on 4 vCPUs (AMD EPYC)."]}}